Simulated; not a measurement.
{"material": "amorphous Ti₆₁Ge₂₂Nb₁₇ oxide", "nominal_atomic_percent": {"Ge": 7.13, "Nb": 5.51, "O": 67.59, "Ti": 19.77}, "how_its_cells_were_made": "The learned potential PET-MAD-S 1.6 cooled 6 melts of about 101 atoms (starting temperature 2900 to 3400 K) at 65 to 74 K/ps, with its pressure corrected to DFT's, to 45% of their starting temperature, and then to 300 K in a few ps. VASP, in r²SCAN+rVV10 without spin, then relaxed each glass's atoms and volume at 0 K. Springs kept the hot anions from pairing. So fast a quench leaves more disorder than a real glass has, and the composition may really crystallise or unmix.", "cell": "Number 1 of 6. One cell's values scatter about the glass's.", "atoms_in_the_cell": {"Ge": 7, "Nb": 6, "O": 69, "Ti": 20}, "structure": {"method": "A learned potential's quench, last relaxed in r²SCAN+rVV10 by our DFT code.", "cubic_cell_side_angstrom": 10.776, "positions_angstrom": {"Ge": [[8.78, 0.25, 10.37], [2.62, 1.97, 9.69], [5.61, 8.8, 9.74], [9.22, 0.27, 7.49], [8.56, 3.53, 9.22], [3.67, 3.43, 4.58], [2.67, 1.42, 2.81]], "Nb": [[9.59, 8.09, 10.11], [6.01, 1.04, 9.43], [8.13, 4.13, 3.08], [5.22, 6.15, 3.55], [2.07, 4.46, 7.39], [9.51, 1.7, 4.44]], "O": [[8.63, 9.48, 0.66], [8.55, 1.42, 6.13], [2.73, 0.01, 6.74], [2.87, 3.15, 3.06], [4.51, 8.14, 0.32], [0.17, 0.52, 7.3], [2.44, 0.78, 4.44], [0.42, 8.97, 10.5], [8.83, 9.65, 6.42], [3.31, 8.17, 6.07], [4.64, 7.9, 8.47], [6.88, 8.01, 7.14], [2.39, 9.42, 1.63], [4.27, 5.06, 4.81], [4.36, 9.94, 3.59], [9.19, 9.86, 9.05], [8.06, 8.57, 3.75], [6.01, 5.59, 7.89], [2.01, 6.44, 1.4], [3.02, 5.77, 10.08], [6.56, 6.9, 1.92], [8.44, 6.01, 6.4], [9.59, 3.18, 10.56], [1.87, 8.94, 4.34], [8.8, 7.03, 0.91], [3.9, 0.81, 1.73], [7.5, 4.39, 1.3], [9.42, 7.36, 8.45], [2.54, 3.2, 5.9], [9.64, 2.57, 2.55], [1.97, 6.42, 4.13], [5.05, 10.34, 10.6], [6.69, 3.64, 6.2], [5.81, 1.65, 7.41], [10.31, 0.77, 0.3], [6.24, 9.48, 2.14], [9.41, 3.7, 7.7], [0.12, 7.85, 2.54], [7.25, 0.99, 0.11], [2.86, 6.18, 7.35], [9.39, 5.57, 3.01], [8.1, 5.3, 9.54], [4.38, 2.0, 9.73], [2.0, 2.39, 8.09], [2.16, 0.32, 10.03], [1.18, 1.18, 1.9], [3.97, 7.54, 2.63], [0.32, 2.11, 5.21], [5.13, 9.9, 5.93], [0.74, 5.32, 6.24], [4.0, 4.15, 8.08], [6.34, 10.13, 8.64], [7.57, 2.47, 3.94], [0.98, 4.65, 8.86], [8.53, 1.35, 8.79], [9.33, 3.85, 4.81], [4.56, 5.16, 2.08], [7.1, 7.75, 9.92], [9.94, 10.65, 4.14], [6.8, 5.14, 3.88], [6.92, 0.22, 4.58], [0.44, 4.47, 1.44], [10.75, 7.87, 5.63], [6.8, 3.13, 9.23], [0.0, 6.4, 10.57], [5.37, 5.78, 10.42], [4.91, 2.21, 4.77], [5.68, 7.66, 4.76], [1.8, 3.06, 0.01]], "Ti": [[4.38, 5.98, 8.72], [7.71, 8.38, 1.96], [6.52, 1.84, 5.54], [9.69, 4.77, 6.27], [10.76, 2.63, 1.07], [6.13, 9.54, 4.11], [3.89, 6.46, 0.94], [7.71, 6.68, 7.92], [1.35, 5.1, 10.62], [4.33, 9.77, 1.6], [10.47, 6.26, 1.75], [1.69, 7.19, 5.68], [7.1, 5.88, 0.29], [1.97, 7.85, 2.84], [5.15, 8.25, 6.56], [5.79, 3.58, 7.7], [1.58, 1.34, 6.48], [3.24, 9.95, 5.17], [9.53, 9.03, 4.94], [1.16, 10.42, 0.55]]}}, "density": {"method": "The volume that VASP's r²SCAN+rVV10 gave after the learned potential's quench.", "known_error": "It was 4% from the measured density (root mean square) in 45 oxide glasses and dense films.", "g_per_cm3": 4.15}, "thermal_conductivity": {"method": "Calculated by the harmonic theory of Allen and Feldman, in r²SCAN+rVV10 without spin, by our plane-wave PAW DFT code. That relaxed the cell's atoms again at its volume, to 0.003 eV/Å, and found its force constants by perturbation theory, at 500 eV and Γ. They were interpolated to 4×4×4 wavevectors, with the long-ranged forces of the Born charges. A mode's diffusivity sums its couplings to the others by the heat flux, and we gave that sum's delta function a Gaussian's standard deviation of 1.2 meV, which is four spacings of the lower half of the modes. The modes have Bose–Einstein statistics, and the structure is frozen at every temperature. Anharmonicity, the long free paths of sound waves, any electrons' heat and a film's interfaces are left out.", "known_error": "It usually reads low, and it failed its check on films. For about 55 bulk oxide glasses at room temperature, it gave a median 0.8 of the measured value, and 0.65 to 1.1 for eight in ten. About a quarter of those were measured as diffusivities, which we multiplied by our own heat capacities. For 19 oxide and nitride films the median was 0.8 too, but that range was 0.5 to 1.6, and it predicted the changes between one laboratory's films no better than assuming none. In–Zn and In–Ga–Zn oxides read 0.45 to 0.75, and no oxide of Hf or Zr could be checked. Other temperatures are nearly unchecked, and the cold values can be much lower still, as Si₃N₄'s was at 100 K.", "cautions": ["Some of these results are doubtful; see the notes after them."], "at_300_k_w_per_m_k": 0.993, "along_x_y_and_z_at_300_k_w_per_m_k": [1.01, 1.04, 0.933], "by_temperature_w_per_m_k": {"100 K": 0.464, "150 K": 0.663, "200 K": 0.809, "250 K": 0.915, "300 K": 0.993, "400 K": 1.09, "500 K": 1.15, "600 K": 1.19}, "notes_on_the_results": {"cautions": ["In this cell, some interpolated modes away from Γ are imaginary, and are left out."]}}, "dielectric_response": {"method": "Perturbation theory in r²SCAN+rVV10 by our DFT code, on a shifted 2×2×2 mesh, with the ions' part from the harmonic modes at Γ. One soft mode can dominate that part in a cell.", "known_error": "These weren't themselves checked against measurements. In 356 oxide cells both constants were a median 2% above those of a method in VASP, whose static constant erred by about 25% against measured oxides. That one was 1.6 to 1.8 times too high for five of nine films with much La or Zr, and only 0.4 to 0.6 of the four highest measured constants, those of Nb₂O₅, SrTa₂O₆, LaLuO₃ and a bismuth borate.", "electronic_dielectric_constant": 4.81, "static_dielectric_constant": 26.8, "mean_born_charges_e": {"Ge": 4.14, "Nb": 6.34, "O": -2.44, "Ti": 5.06}}, "run_times": ["r²SCAN+rVV10 relaxation, perturbation theory with a field and Allen–Feldman sums in our DFT code (102 atoms): 569 s on 16 vCPUs (AMD EPYC)."]}